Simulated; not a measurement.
{"formula": "GaAl3P4", "space_group": "P-43m", "property": "a dopant's or impurity's charge states, levels and formation energy", "of": {"defect": "interstitial Pd"}, "series": ["Guests between the atoms in GaAl3P4 (P-43m)", "Pd between the atoms in different crystals"], "results": {"r²SCAN": {"method": {"name": "r²SCAN supercell at one k-point, searched from several starting structures in PBEsol, corrected for its size, and set against HSE06's band edges, with the energies of the states that are stable or nearly so from a larger supercell of 96 atoms", "program": "VASP 6.6.1 for the supercells and the alignment of the band edges, and our DFT code for the host's permittivities, gap in HSE06 and competing phases, with our own scripts for the search, the relaxations and the size correction", "known_error": "As it's run here, against 10 measured levels of interstitials (all in Si or Ge), this method was 0.08 eV off on average, or 7% of the gap (18% at worst), where guessing mid-gap is 27% off. Any that it didn't find in the gap (2) count as at its edge. That passed our mark. As it's run here, against 33 measured levels of 4d and 5d metals on a site (21 in Si or Ge), this method was 0.18 eV off on average, or 14% of the gap (35% at worst), and mostly too high, where guessing mid-gap is 26% off. Any that it didn't find in the gap (5) count as at its edge. That passed our mark. The tests of the method as it's run here weren't blind: the calculation, and our rules for which values count, were refined after results on those cases had been seen, though nothing was fitted to them. Formation energies were checked only for 8 interstitial 3d metals in Si, and were 0.43 eV (16%) from measured ones on average, and mostly too low.", "formation_energies": "They are VASP's, all lowered by 0.03 eV, which is our DFT code's difference from it on single points at a charge of 0, each with its own elements. That is because VASP's PAW files here are lighter."}, "values": {"host_band_gap_in_HSE06_eV": 2.31, "stable_charges": [2, 1, 0], "further_charges_may_be_stable": true, "transition_levels": [{"charges": "+2/+1", "above_valence_band_eV": 0.09, "below_conduction_band_eV": 2.22}, {"charges": "+1/0", "above_valence_band_eV": 0.11, "below_conduction_band_eV": 2.19}], "formation_energy_with_fermi_level_at_valence_band_top_eV": {"+3": 2.0, "+2": 1.41, "+1": 1.5, "0": 1.61}, "formation_energy_with_fermi_level_in_mid_gap_eV": 1.61, "growth_for_these_energies": {"favours_the_defect": "most", "chemical_potentials_from_elements_at_0_K_eV": {"Pd": -0.74}, "in_equilibrium_with": ["solid PdP₂ from the Materials Project", "solid AlP from the Materials Project", "solid PdAl from the Materials Project"]}, "unpaired_electrons": {"+2": null, "+1": 1, "0": 0}}, "bader_charges": {"method": "Bader's partition of r²SCAN's density in our DFT code, on VASP's structures and spins, in units of e. They are usually much smaller than formal charges.", "by_the_cell's_charge": {"+2": {"guest": -0.16, "nearest_neighbours": [{"element": "Ga", "count": 1, "mean_charge": 0.92, "in_the_perfect_crystal": 0.93}, {"element": "Al", "count": 3, "mean_charge": 2.22, "in_the_perfect_crystal": 2.21}, {"element": "P", "count": 6, "mean_charge": -1.69, "in_the_perfect_crystal": -1.89}]}, "+1": {"guest": -0.3, "nearest_neighbours": [{"element": "Ga", "count": 1, "mean_charge": 0.91, "in_the_perfect_crystal": 0.93}, {"element": "Al", "count": 3, "mean_charge": 2.22, "in_the_perfect_crystal": 2.21}, {"element": "P", "count": 6, "mean_charge": -1.75, "in_the_perfect_crystal": -1.89}]}, "0": {"guest": -0.52, "nearest_neighbours": [{"element": "Al", "count": 6, "mean_charge": 2.22, "in_the_perfect_crystal": 2.21}, {"element": "P", "count": 4, "mean_charge": -1.81, "in_the_perfect_crystal": -1.89}]}}}, "second_code": {"method": "Our DFT code repeated the stable states in r²SCAN as single points on VASP's structures and spins, with its own PAW files and its own energies of the elements. It then searched each for a lower electronic state, with the spin free and the atoms held. The structures, the band edges, any change in a larger supercell and any hydrogen-like estimate are taken from the first calculation, so those aren't checked.", "levels_above_valence_band": {"(+2/+1)": {"VASP_eV": 0.09, "dft_eV": 0.08, "difference_as_percent_of_the_gap": -0.3}, "(+1/0)": {"VASP_eV": 0.11, "dft_eV": 0.1, "difference_as_percent_of_the_gap": -0.3}}, "formation_energy_from_the_elements_in_mid_gap": {"VASP_eV": 0.9, "dft_eV": 0.87, "difference_as_percent": -3.0}, "search_by_charge": {"+2": "It found no state more than 0.05 eV lower.", "+1": "It found no state more than 0.05 eV lower.", "0": "It found no state more than 0.05 eV lower."}}, "g0w0": {"method": "Our DFT code ran G₀W₀ from r²SCAN, without spin–orbit coupling, on the host's own cell, with a k-mesh of 3×3×3, and on the defect's closed shells, with the supercell's 48 sites and one k-point. A closed shell's quasiparticle gives the level with the atoms held, and our own code corrects that for the cell's size, taking its charge as a point. VASP's energy of the relaxation that follows is added where an electron leaves, and subtracted where one arrives. A level that takes several electrons at once is the mean of its steps. These levels weren't converged in the cell's size or checked against measurements, and a d or f level can depend strongly on the functional from which G₀W₀ starts.", "host's_gap_eV": 2.62, "levels": {"(+1/0)": {"r²SCAN's_level_as_percent_of_HSE06's_gap": 5, "G₀W₀'s_level_above_its_valence_band_eV": 0.07, "as_percent_of_its_gap": 3, "steps": [{"from_charge": 0, "to_charge": 1, "G₀W₀'s_level_with_the_atoms_held_eV": -0.04, "r²SCAN's_relaxation_energy_eV": 0.09, "change_in_a_larger_supercell_eV": 0.02}]}}}}, "HSE06": {"method": {"name": "HSE06 supercell at one k-point, with the atoms relaxed from where r²SCAN left them after a search in PBEsol, and corrected for its size, with r²SCAN's changes of energy in a larger supercell of 96 atoms", "program": "Our DFT code, after the semilocal runs in VASP 6.6.1, with our own scripts for the search, the relaxations and the size correction", "known_error": "As it's run here, against 9 measured levels of interstitials (all in Si or Ge), this method was 0.13 eV off on average, or 12% of the gap (28% at worst), where guessing mid-gap is 26% off. Any that it didn't find in the gap (2) count as at its edge. That missed our pass mark, since it lacked over a fifth of the levels. It gave no value for 1 more. As it's run here, against 33 measured levels of 4d and 5d metals on a site (21 in Si or Ge), this method was 0.12 eV off on average, or 10% of the gap (32% at worst), and mostly too high, where guessing mid-gap is 26% off. Any that it didn't find in the gap (6) count as at its edge. That passed our mark. The tests of the method as it's run here weren't blind: the calculation, and our rules for which values count, were refined after results on those cases had been seen, though nothing was fitted to them."}, "values": {"host_band_gap_eV": 2.31, "stable_charges": [1, 0], "further_charges_may_be_stable": true, "transition_levels": [{"charges": "+1/0", "above_valence_band_eV": 0.05, "below_conduction_band_eV": 2.26}]}}, "DD-RSH-CAM": {"method": {"name": "DD-RSH-CAM supercell at one k-point, with the atoms relaxed from where r²SCAN left them after a search in PBEsol, and corrected for its size, with r²SCAN's changes of energy in a larger supercell of 96 atoms", "program": "Our DFT code, after the semilocal runs in VASP 6.6.1, with our own scripts for the search, the relaxations and the size correction", "known_error": "As it's run here, against 9 measured levels of interstitials (all in Si or Ge), this method was 0.23 eV off on average, or 20% of the gap (54% at worst), and mostly too high, where guessing mid-gap is 26% off. Any that it didn't find in the gap (2) count as at its edge. That missed our pass mark, since it lacked over a fifth of the levels. It gave no value for 1 more. As it's run here, against 31 measured levels of 4d and 5d metals on a site (21 in Si or Ge), this method was 0.17 eV off on average, or 13% of the gap (32% at worst), and mostly too high, where guessing mid-gap is 25% off. Any that it didn't find in the gap (6) count as at its edge. That passed our mark. It gave no value for 2 more. The tests of the method as it's run here weren't blind: the calculation, and our rules for which values count, were refined after results on those cases had been seen, though nothing was fitted to them."}, "values": {"host_band_gap_eV": 2.46, "stable_charges": [1, 0], "further_charges_may_be_stable": true, "transition_levels": [{"charges": "+1/0", "above_valence_band_eV": 0.26, "below_conduction_band_eV": 2.2}], "capture_of_a_carrier": {"charge_before": 1, "captures": "electron", "zero_phonon_line_eV": 2.2, "relaxation_energy_eV": 0.64, "mean_phonon_energy_meV": null, "huang_rhys_factor": null, "classical_barrier_to_nonradiative_capture_eV": null, "emission_peak_if_radiative_eV": 1.56, "emission_width_at_300_K_eV": null}}}}, "agreement": "The functionals r²SCAN, HSE06 and DD-RSH-CAM agree that this defect can turn positive (a donor level), but not on its charges: in r²SCAN it is stable at a charge of +2, +1 and 0; in HSE06 and DD-RSH-CAM at +1 and 0. A level counts here however deep it is, and needn't dope the crystal. Further charges may be stable in each. The one level that can be compared is (+1/0): r²SCAN, HSE06 and DD-RSH-CAM put it 5%, 2% and 11% of the way up their gaps, and differ by 9% of the gap. These results aren't independent: the hybrids start from r²SCAN's structures and spins, or from each other's, and try no other charge, and r²SCAN takes HSE06's band edges.", "formation_energy_from_the_elements_in_mid_gap": {"about": "The guest comes from its element at 0 K, and any atom that it replaces returns to its own, so no compound limits their chemical potentials. The Fermi level is in the middle of HSE06's gap, and each method has its own lowest charge there. The elements have r²SCAN's structures and magnetic orders in each method, but for weak moments and moves worth under 0.05 eV, and any change that r²SCAN found in a larger supercell is added in each. Unless it's noted otherwise, the r²SCAN and rev-vdW-DF2 values are VASP's, shifted by our DFT code's difference from it on single points in r²SCAN. The HSE06 value comes from the same code and supercells as its levels, with no dispersion forces. The rev-vdW-DF2 value comes from single points in VASP on r²SCAN's structures and spins, at each charge within 0.5 eV of the lowest in r²SCAN. HSE06's and rev-vdW-DF2's formation energies haven't been checked against measurements. HSE06's value rests on elemental Pd, and a hybrid is poorly suited to a metal with partly filled d bands.", "r²SCAN": {"program": "VASP, shifted towards our DFT code", "charge": 0, "energy_eV": 0.87}, "HSE06": {"program": "our DFT code", "charge": 0, "energy_eV": 0.48, "by_charge_with_fermi_level_at_valence_band_top_eV": {"+1": 0.44, "0": 0.48}}, "rev-vdW-DF2": {"program": "VASP, shifted towards our DFT code", "charge": 0, "energy_eV": 0.86}, "agreement": {"on_the_sign": "they agree", "spread_eV": 0.39, "spread_as_percent_of_the_mean_size": 53}}, "explaining_quantities": {"about": "These are for the first supercell, and the charges that came out stable, except those whose energy is only an estimate. Each functional relaxes from the last one's structure, and stops once it's predicted to gain under 8 meV more (16 in r²SCAN, after its first step), so distances may be a few hundredths of an Å off its own minimum, or still the last one's. One k-point can split bonds that should be equal, by as much as 6% for a soft centre in a narrow gap, and so a splitting of that size doesn't show a real distortion. A guest's move off its site may be false too. Orbitals are Kohn–Sham ones at the supercell's one k-point, which misses the band edges, and count from that functional's own valence-band top with no correction for the cell's charge, so they aren't transition levels. The nearest atoms needn't all be bonded.", "host_band_edges_on_r²SCAN's_structure_with_the_mean_potentials_aligned": {"r²SCAN": {"valence_band_top_eV": 0.0, "conduction_band_bottom_eV": 1.94}, "HSE06": {"valence_band_top_eV": -0.29, "conduction_band_bottom_eV": 2.02}}, "host_static_permittivity_in_r²SCAN_principal_values": [10.0, 10.0, 10.0], "r²SCAN": {"moments_and_shares": "within VASP's atomic spheres", "by_charge": {"+2": {"is_settled": false, "nearest_atoms_Å": {"Al": [2.53, 2.54, 2.55], "Ga": [2.57], "P": [2.7, 2.7, 2.72, 2.74, 2.75, 2.75]}, "largest_move_of_a_host_atom_Å": 0.19, "the_cell's_moment_μB": 2, "moment_on_the_guest_μB": 0.62, "highest_filled_orbital": {"eV": -0.27, "percent_on_the_guest": 30}, "lowest_empty_orbital": {"eV": 0.2, "percent_on_the_guest": 48}}, "+1": {"nearest_atoms_Å": {"Al": [2.5, 2.5, 2.52], "Ga": [2.54], "P": [2.68, 2.7, 2.71, 2.73, 2.8, 2.88]}, "largest_move_of_a_host_atom_Å": 0.17, "the_cell's_moment_μB": 1, "moment_on_the_guest_μB": 0.37, "highest_filled_orbital": {"eV": 0.12, "percent_on_the_guest": 50}, "lowest_empty_orbital": {"eV": 0.51, "percent_on_the_guest": 53}}, "0": {"no_atom_moved_in_this_functional": true, "nearest_atoms_Å": {"P": [2.47, 2.48, 2.49, 2.5], "Al": [2.72, 2.72, 2.74, 2.74, 2.75, 2.75]}, "largest_move_of_a_host_atom_Å": 0.12, "the_cell's_moment_μB": 0, "highest_filled_orbital": {"eV": -0.06, "percent_on_the_guest": 36}, "lowest_empty_orbital": {"eV": 2.27, "percent_on_the_guest": 20}}}}, "HSE06": {"moments_and_shares": "Hirshfeld's and Voronoi's, in our DFT code", "by_charge": {"+1": {"nearest_atoms_Å": {"Al": [2.51, 2.51, 2.53], "Ga": [2.56], "P": [2.67, 2.69, 2.69, 2.72, 2.8, 2.87]}, "largest_move_of_a_host_atom_Å": 0.18, "the_cell's_moment_μB": 1, "moment_on_the_guest_μB": 0.41, "highest_filled_orbital": {"eV": -0.03, "percent_on_the_guest": 24}, "lowest_empty_orbital": {"eV": 1.06, "percent_on_the_guest": 36}}, "0": {"no_atom_moved_in_this_functional": true, "nearest_atoms_Å": {"P": [2.47, 2.48, 2.49, 2.5], "Al": [2.72, 2.72, 2.74, 2.74, 2.75, 2.75]}, "largest_move_of_a_host_atom_Å": 0.12, "the_cell's_moment_μB": 0, "highest_filled_orbital": {"eV": -0.13, "percent_on_the_guest": 17}, "lowest_empty_orbital": {"eV": 2.7, "percent_on_the_guest": 6}}}}, "DD-RSH-CAM": {"moments_and_shares": "Hirshfeld's and Voronoi's, in our DFT code", "by_charge": {"+1": {"nearest_atoms_Å": {"Al": [2.51, 2.51, 2.53], "Ga": [2.56], "P": [2.67, 2.69, 2.69, 2.72, 2.79, 2.87]}, "largest_move_of_a_host_atom_Å": 0.18, "the_cell's_moment_μB": 1, "moment_on_the_guest_μB": 0.46, "highest_filled_orbital": {"eV": -0.14, "percent_on_the_guest": 19}, "lowest_empty_orbital": {"eV": 1.46, "percent_on_the_guest": 39}}, "0": {"nearest_atoms_Å": {"P": [2.47, 2.47, 2.48, 2.49], "Al": [2.72, 2.73, 2.74, 2.74, 2.76, 2.76]}, "largest_move_of_a_host_atom_Å": 0.13, "the_cell's_moment_μB": 0, "highest_filled_orbital": {"eV": -0.18, "percent_on_the_guest": 14}, "lowest_empty_orbital": {"eV": 2.9, "percent_on_the_guest": 5}}}}}, "structure": {"host": {"relaxed_in": "r²SCAN", "relaxed_by": "our DFT code", "cell": {"a": 5.473}, "sites": [["Ga", "1a", 0, 0, 0], ["Al", "3c", 0, 0.5, 0.5], ["P", "4e", 0.2502, 0.2502, 0.2502]], "starting_structure": "an ordered model of a disordered alloy, made by putting other elements into a structure from the Materials Project or the Crystallography Open Database and relaxing it with the learned potential PET-OMat"}, "defect_in_r²SCAN": {"supercell_vectors_Å": [[-5.473, -5.473, 5.473], [-5.473, 5.473, 5.473], [-5.473, 0.0, -10.945]], "the_16_nearest_atoms_from_the_guest_by_charge_Å": {"+2, not settled": [["Al", -1.44, -1.48, 1.46], ["Al", -1.47, 1.46, -1.48], ["Al", 1.5, 1.45, 1.47], ["Ga", 1.48, -1.49, -1.48], ["P", 0.01, 2.7, 0.0], ["P", -2.7, -0.02, -0.01], ["P", 0.04, -0.02, 2.72], ["P", -0.02, -0.01, -2.74], ["P", 2.75, -0.01, 0.01], ["P", 0.01, -2.75, 0.0], ["Al", -1.35, 1.35, 4.1], ["Al", -4.1, 1.35, 1.35], ["Al", -1.36, 4.11, 1.35], ["Ga", 1.39, 4.1, -1.37], ["Al", 1.38, 1.35, -4.11], ["Ga", -4.09, -1.42, -1.4]], "+1": [["Al", -1.47, -1.44, 1.42], ["Al", -1.49, 1.43, -1.42], ["Al", 1.54, 1.42, 1.4], ["Ga", 1.55, -1.43, -1.42], ["P", 0.06, -0.01, 2.68], ["P", 0.0, -0.01, -2.7], ["P", 0.03, 2.71, 0.0], ["P", 0.03, -2.73, 0.01], ["P", -2.8, -0.02, 0.0], ["P", 2.88, -0.01, 0.0], ["Al", -1.32, 1.35, 4.07], ["Al", 1.38, 1.35, -4.08], ["Al", -1.33, 4.11, 1.36], ["Al", -1.38, -1.39, -4.08], ["Al", -1.37, -4.1, -1.36], ["Ga", 1.44, -1.39, 4.07]], "0": [["P", 1.42, -1.42, 1.44], ["P", 1.41, 1.45, -1.43], ["P", -1.45, -1.42, -1.44], ["P", -1.45, 1.45, 1.43], ["Al", 2.72, 0.02, 0.01], ["Al", -0.02, -2.72, 0.0], ["Al", -0.01, 0.03, 2.74], ["Al", -0.03, 0.03, -2.74], ["Al", -2.75, 0.03, -0.01], ["Al", -0.02, 2.75, 0.0], ["P", 4.09, -1.34, -1.35], ["P", 1.34, -4.1, -1.36], ["P", 1.34, -1.34, -4.1], ["P", -1.37, -4.09, 1.36], ["P", 4.08, 1.39, 1.37], ["P", -1.37, -1.34, 4.1]]}}}, "notes": {"on all the methods": ["Charges from +4 to 0 were calculated, in a supercell of 48 atoms whose images lie 9.5 Å apart. There, at one mean-value k-point, away from Γ, VASP relaxed 108 defect structures with PBEsol, and then, with r²SCAN, the best at each charge that the defect held. A relaxation stops, often at its first step in the second functional, once it is predicted to gain under 4 meV more in the first or 8 meV in the second (16 after its first step), and that gain is counted. One that runs out of steps may have up to 50 meV left. The size correction (after Kumagai and Oba) uses a static permittivity of 10.0. Of the structures in PBEsol, 72 began from random places, at charges of +2, +1 and 0. An earlier best structure at each such charge was also relaxed further in PBEsol, towards a tolerance of 0.2 meV. Where PBEsol left other forms near the best there, the lowest few were relaxed in r²SCAN too. Last, four in PBEsol began from the best structure of a nearby charge. That stage found no clearly lower state that is counted. Since the first supercell's size can decide between close structures, one more of them, at a charge of +1, was relaxed in r²SCAN in a larger one too. That gave no usable energy.", "Only its likeliest places and some random ones were calculated, so a lower one may have been missed.", "A guest that takes a host atom's site, and leaves that atom between the others, can count as this defect too, but the search often misses such forms. The values aren't compared with those of the two as separate defects, which may cost less.", "Only the nearest neighbours are listed, so longer bonds may be left out.", "Every value leaves out spin–orbit coupling, which in r²SCAN narrows the host's gap by 0.02 eV (1%).", "The host was relaxed with its symmetry kept. On a coarser k-mesh that both codes took, VASP's gap with the supercell's PAW files differs from our DFT code's in HSE06 by +0.003 eV (+0.1%), and in DD-RSH-CAM by +0.009 eV (+0.4%).", "DD-RSH-CAM's share of exact exchange comes from the electronic permittivity in r²SCAN, and wasn't made self-consistent. Fitted to the screening in the random-phase approximation on r²SCAN's bands, its inverse range is 1.24 Å⁻¹.", "The search can still miss a lower structure. In 91 settled defects of a random sample, twelve further random starting structures at each charge that they held lowered the least energy at some Fermi level by over 0.1 eV in 11, in r²SCAN's first supercell. The median of those falls was 0.4 eV (17% of the gap), and the largest 1.9 eV. Counting unstable charges too, 27 of 424 states fell by over 0.1 eV. This record's search had one more round than was tested there, and how often that still misses a structure wasn't measured.", "To scale any error here, 0.1 eV is 4.3% of this crystal's gap in HSE06. The tests and other runs of ours that the methods' notes cite mostly used earlier builds of the programs."], "on r²SCAN": ["Aligned by the mean electrostatic potential, HSE06's valence-band top lies 0.29 eV below r²SCAN's, and its conduction-band bottom 0.08 eV above r²SCAN's, whose gap is 1.94 eV with the supercell's settings. Unless it is said below, a deep level stays put while those edges move, so its depth changes by that edge's shift.", "With r²SCAN, VASP also relaxed the states that are stable or nearly so in a larger supercell, of 96 atoms whose images lie 13.4 Å apart, and corrected them likewise. That changed their energies by −0.07 eV at +2, 0.00 eV at +1 and +0.02 eV at 0. The results include those changes, while the structures are the first cell's. Any other charge takes the change of the nearest one that was repeated. Counting from the valence-band top, the first cell alone gave (+2/+1) at 0.03 eV; (+1/0) at 0.09 eV.", "At a charge of +2, with two unpaired electrons and 46% of the atoms' spin on one Pd, it has 3 Al at 2.54 Å, 1 Ga at 2.57 Å and 6 P at 2.70 to 2.75 Å. At a charge of +1, with one unpaired electron and 52% of the atoms' spin on one Pd, it has 3 Al at 2.51 Å, 1 Ga at 2.54 Å and 6 P at 2.68 to 2.88 Å. At a charge of 0, it has 4 P at 2.48 Å and 6 Al at 2.72 to 2.75 Å.", "These energies put the crystal 3 meV per atom above its competing phases of other formulas, which is within the functional's error, so it is taken as level with them, which narrows the chemical potentials' range or fixes them. From its element at 0 K, whatever else that would form, it costs 0.74 eV less.", "Where Pd has a partly filled d or f shell, its levels are less sure, since r²SCAN misplaces such a shell. The spin isn't settled, since in the first supercell, with no unpaired electrons the charge of +2 lies only about 0.11 eV higher than with two. No run was made at a negative charge, since the search stops where PBEsol shows no level of the defect's own for more electrons, so such a state isn't ruled out. That near the valence-band top, and at so high a charge, (+2/+1) may not lie in the gap at all, given the error of the correction for the cell's size.", "With the Fermi level at the valence-band top, the formation energy is 2.90 eV at a charge of +4. By these runs that charge is never stable, and in a larger cell the defect may not keep it.", "At a charge of +3, where it isn't stable, the last carriers may be the band's own, which only so small a cell holds near the defect. The size correction reaches 2.1 eV in the first supercell, so the energy at a charge of +3 is less sure. The level (+2/+1) lies inside r²SCAN's own valence band, and would leave the gap if it moved with that edge to HSE06's. The level (+1/0) lies inside r²SCAN's own valence band, and would leave the gap if it moved with that edge to HSE06's. The charge +1 is stable by only 0.01 eV, which is within this method's error, so it may not be stable at all.", "The chemical potentials rest on energies at 0 K in r²SCAN, by our DFT code, of the elements, the host and any competing phases, each relaxed within its symmetry and searched for lower magnetic states in small cells. Those phases were picked from lists of known and predicted crystals by earlier calculations and learned potentials' estimates, so one may have been missed. Unmeasured cells that seem to be only the host with a little of the guest weren't counted."], "on HSE06": ["Our DFT code then relaxed the perfect cell and six of the defect's structures in HSE06, on the same lattice. The perfect cell's atoms hardly moved. The valence-band top and the gap of 2.31 eV are HSE06's by our DFT code for the crystal's own cell, whose atoms were relaxed likewise, but on a k-mesh and with its symmetry kept. That hardly changed the gap.", "At each structure's end our DFT code searched for a lower electronic state, with the net spin free. The atoms were held in that search, so it can miss a state that is lower only once they have moved. For the states that count it found none more than 0.03 eV lower.", "With r²SCAN, VASP also relaxed the states that are stable or nearly so in a larger supercell, of 96 atoms whose images lie 13.4 Å apart, and corrected them likewise. That changed their energies by −0.07 eV at +2, 0.00 eV at +1 and +0.02 eV at 0. HSE06 wasn't run in that cell, and its energies at those charges are given the same changes. Any other charge takes the change of the nearest one that was repeated.", "As the Fermi level rises through the gap, the defect's charge goes from +1 to 0. (+1/0) lies 0.05 eV above the valence-band top and 2.26 eV below the conduction-band bottom. No negative state was found to be stable in the gap.", "Counting from the valence-band top, the study from r²SCAN's energies, in the same gap, has (+2/+1) at 0.09 eV; (+1/0) at 0.11 eV.", "At a charge of +1, with one unpaired electron and 40% of the atoms' spin on one Pd, it has 3 Al at 2.52 Å, 1 Ga at 2.56 Å and 6 P at 2.67 to 2.87 Å. At a charge of 0, it has 4 P at 2.48 Å and 6 Al at 2.72 to 2.75 Å.", "The defect's own relaxation in HSE06 gained 0.02 eV at +4, 0.01 eV at +3, 0.01 eV at +2, 0.00 eV at +1 and 0.00 eV at 0.", "Where Pd has a partly filled d or f shell, its levels are less sure, since its starting structures and spins come from semilocal functionals, and a hybrid too can misplace such a shell. No run was made at a negative charge, since the search stops where PBEsol shows no level of the defect's own for more electrons, so such a state isn't ruled out.", "The level (+1/0) lies so near the valence-band top that the charge +1 may not be stable."], "on DD-RSH-CAM": ["Our DFT code then relaxed the perfect cell and six of the defect's structures in DD-RSH-CAM, on the same lattice. The perfect cell's atoms moved by up to 0.01 Å, which gained 0.01 eV, and the defect's structures were given the same moves beforehand. The valence-band top and the gap of 2.46 eV are DD-RSH-CAM's by our DFT code for the crystal's own cell, whose atoms were relaxed likewise, but on a k-mesh and with its symmetry kept. That widened the gap by 0.01 eV. DD-RSH-CAM's share of exact exchange falls from 100% at short range to 13% at long range, which is the inverse of the crystal's electronic permittivity, and is half way between at 0.4 Å.", "At each structure's end our DFT code searched for a lower electronic state, with the net spin free. The atoms were held in that search, so it can miss a state that is lower only once they have moved. For the states that count it found none more than 0.03 eV lower.", "With r²SCAN, VASP also relaxed the states that are stable or nearly so in a larger supercell, of 96 atoms whose images lie 13.4 Å apart, and corrected them likewise. That changed their energies by −0.07 eV at +2, 0.00 eV at +1 and +0.02 eV at 0. DD-RSH-CAM wasn't run in that cell, and its energies at those charges are given the same changes. Any other charge takes the change of the nearest one that was repeated.", "As the Fermi level rises through the gap, the defect's charge goes from +1 to 0. (+1/0) lies 0.26 eV above the valence-band top and 2.20 eV below the conduction-band bottom. No negative state was found to be stable in the gap.", "Counting from the valence-band top, the study from r²SCAN's energies, in HSE06's gap of 2.3 eV, has (+2/+1) at 0.09 eV; (+1/0) at 0.11 eV. That puts (+2/+1) 2.22 eV and (+1/0) 2.19 eV below HSE06's conduction-band bottom.", "At a charge of +1, with one unpaired electron and 46% of the atoms' spin on one Pd, it has 3 Al at 2.52 Å, 1 Ga at 2.56 Å and 6 P at 2.67 to 2.87 Å. At a charge of 0, it has 4 P at 2.48 Å and 6 Al at 2.72 to 2.76 Å.", "The defect's own relaxation in DD-RSH-CAM gained 0.02 eV at +4, 0.01 eV at +3, 0.01 eV at +2, 0.01 eV at +1 and 0.00 eV at 0.", "At a charge of +1 the defect can capture an electron from the conduction-band bottom, which frees 2.20 eV. The atoms then rearrange, by 23.5 amu^½ Å in mass-weighted distance, and give 0.64 eV to phonons, so the emission peaks at 1.56 eV. Of that relaxation, 0.05 eV is the correction for the cell's size, mostly for the ions' polarisation beyond it. The motion and its forces are only those within the cell. An atom moves by 1.5 Å or more, even to the nearest copy of the final structure. Any error in DD-RSH-CAM's gap passes into these energies. So this capture's relaxation probably includes a step from one well to another, which one pair of parabolas doesn't describe, and no phonon energy, Huang–Rhys factor, barrier or width is given. This isn't the light of a transition within Pd's own d or f shells, which wasn't calculated. This hybrid's light, as it's calculated here, wasn't checked against measurement.", "Where Pd has a partly filled d or f shell, its levels are less sure, since its starting structures and spins come from semilocal functionals, and a hybrid too can misplace such a shell. No run was made at a negative charge, since the search stops where PBEsol shows no level of the defect's own for more electrons, so such a state isn't ruled out."]}, "run_times": ["HSE06 single point, with a search for lower states, in our DFT code (48 atoms): 78 s on 8 vCPUs (AMD EPYC).", "HSE06 relaxation, with a search for lower states, in our DFT code, 7 runs (48 to 49 atoms): 37 to 544 s each on 8 vCPUs (AMD EPYC, Intel Xeon).", "HSE06 band edges of the host in our DFT code, 2 runs (8 atoms): 6 to 11 s each on 16 vCPUs (AMD EPYC, Intel Xeon).", "HSE06 relaxation of the host's own cell in our DFT code (8 atoms): 13 s on 8 vCPUs (AMD EPYC).", "DD-RSH-CAM single point, with a search for lower states, in our DFT code, 2 runs (48 to 49 atoms): 66 to 105 s each on 8 vCPUs (AMD EPYC, Intel Xeon).", "DD-RSH-CAM relaxation, with a search for lower states, in our DFT code, 7 runs (48 to 49 atoms): 64 to 926 s each on 8 vCPUs (AMD EPYC, Intel Xeon).", "DD-RSH-CAM band edges of the host in our DFT code, 2 runs (8 atoms): 10 to 30 s each on 16 vCPUs (AMD EPYC, Intel Xeon).", "DD-RSH-CAM relaxation of the host's own cell in our DFT code (8 atoms): 17 s on 8 vCPUs (AMD EPYC).", "HSE06 single point of a reference in our DFT code (1 atoms): 12 s on 8 vCPUs (AMD EPYC).", "r²SCAN single point, with a search for lower states, in our DFT code, 4 runs (48 to 49 atoms): 21 to 75 s each on 8 vCPUs (AMD EPYC, Intel Xeon).", "r²SCAN single point of a reference in our DFT code (1 atoms): 3 s on 8 vCPUs (AMD EPYC).", "G₀W₀ of the host in our DFT code (8 atoms): 8 s on 16 vCPUs (AMD EPYC).", "G₀W₀ of a doped supercell in our DFT code (49 atoms): 31 s on 16 vCPUs (AMD EPYC)."]}